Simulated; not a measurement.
{"fragment": "Rh(PF3)2", "formula": "RhP2F6", "face": "Rh(100)", "about": "Part of a network of reactions for the thermal atomic layer deposition of Rh on itself. The slab was cut from the crystal at rev-vdW-DF2's lattice (a = 3.811 Å), and is 7.6 Å thick, with its lowest 60% of atoms held. In rev-vdW-DF2 its surface energy is 14% above that of the lowest face that was tried, (111). In rev-vdW-DF2's tests of this slab with Cl, CO and an adatom, a finer k-mesh than the energies' moved an energy of adsorption by up to 0.01 eV (0.6%), a wider cell (where the site was the same) by 0.007 eV (0.4%), and more held layers by 0.02 eV (1.1%), where the percentages are of those energies' mean size.", "method": "Plane-wave PAW DFT. rev-vdW-DF2 made the structures and vibrations, from starts that learned potentials proposed, and r²SCAN+rVV10, optB88-vdW and RPBE are single points on those structures. optB88-vdW is close kin to rev-vdW-DF2, so their agreement shows little, and RPBE has no dispersion, so it binds large fragments too weakly. A star marks what is adsorbed. Each fragment is alone in its cell on a clean face, where a film that grows is crowded and rough. Energies are electronic, with no zero-point energy unless they say so. The slab is Rh80, with its lowest 48 atoms held, in a cell of 1.16 nm² by 25 Å, with a dipole correction. Its k-mesh is 2×2 shifted for structures and 3×3 for energies, which are extrapolated from a Gaussian smearing of 0.2 eV. Each energy had a search for lower electronic states. rev-vdW-DF2's also tested for a magnet, and the other methods have spin only where it found one. Free molecules and solids were relaxed in rev-vdW-DF2 too, in cells and meshes of their own, and each method has one cutoff for them and the slab. Atoms count as bonded within 1.22 times the sum of their covalent radii plus 0.1 Å, and hollows of different stacking aren't told apart. Wavenumbers are with the slab held still, so by the reduced mass the stretch of a bond to one of its atoms is too low, by up to about half where that atom is much the lighter.", "search": "The learned potential PET-MAD relaxed 112 starts, which were made by docking it at random sites. It then tried 96 changes to the lowest. Another learned potential relaxed 144 more starts. DFT relaxed 5 of the proposed structures.", "known_errors": ["Against 9 binding energies of H, O and small molecules on Ru, Rh and Ir, derived from measurements, the mean absolute error was 0.33 eV (29% of the mean size) in rev-vdW-DF2, 0.49 (43%) in r²SCAN+rVV10, 0.33 (29%) in optB88-vdW and 0.29 (25%) in RPBE. In rev-vdW-DF2, all of them were too strong. RPBE's error is mostly that of NH₃ and two alkanes, which it binds too weakly or not at all. In rev-vdW-DF2, 7 differences between them of over 0.2 eV (0.61 on average) were 25% off, and 100% had the right sign. So rev-vdW-DF2 missed our pass mark (0.2 eV and 25%, with differences under 50% off and 85% right in sign). Trends between faces are barely tested. No measured case had a halogen, a precursor or a large ligand, or was on Mo or a compound.", "In all 26 whole reactions that were checked against tabulated enthalpies (of metal halides, carbonyls and RuO₄), all four methods put the way from the gaseous precursor to the film too far uphill, by a mean 1.6 to 1.9 eV a molecule (47% to 57% of the mean size). Their spread doesn't show this error, and how it's shared among the steps is unknown.", "A random 75 early fragments were searched again, about three times as hard and from another seed. In rev-vdW-DF2 that found a state over 0.1 eV lower (3% of a mean formation energy) in 6 of them, by at most 0.8 eV. The larger ones among them had had about 50 to 65 starts on PET-MAD, where later ones have 112."], "first_starts_that_became_something_else_on_PET-MAD": {"Rh(PF2)(PF3)* + F*": 39, "Rh(PF2)F(PF3)*": 5, "Rh(PF2)2* + 2 F*": 4, "Rh(PF2)2F2*": 3, "others": 4}, "formation_energy_eV": {"reaction": "Rh(solid) + 6 HF(g) + 2 PH3(g) → Rh(PF3)2* + 6 H2(g)", "rev-vdW-DF2": -5.44, "r²SCAN+rVV10": -6.47, "optB88-vdW": -5.73, "RPBE": -3.24, "range": "3.23 eV, 62% of their mean size (1.03 eV without RPBE)", "signs": "agree"}, "in_rev-vdW-DF2": {"bonded": "Rh to 4 Rh; P to 2 Rh (×2)", "bonds_to_the_slab_Å": {"Rh1–Rh(s)": [2.54, 2.54, 2.55, 2.55], "P3–Rh(s)": [2.27, 2.37], "P7–Rh(s)": [2.27, 2.37]}, "own_bonds_Å": {"Rh1–F2": 2.33, "F2–P3": 1.7, "P3–F4": 1.6, "P3–F5": 1.59, "F6–P7": 1.6, "P7–F8": 1.59, "Rh1–F9": 2.33, "P7–F9": 1.7}, "bader_charge_e": -0.01, "bader_charges_e": {"Rh1": 0.27, "F2": -0.75, "P3": 2.2, "F4": -0.79, "F5": -0.8, "F6": -0.79, "P7": 2.2, "F8": -0.8, "F9": -0.75}, "work_function_eV": {"clean": 5.37, "with_it": 5.69}, "d_band_centre_of_the_bonded_atoms_when_clean_eV": -1.69, "largest_move_of_a_slab_atom_Å": 0.18, "wavenumbers_cm-1": "37 38 49 54 93 100 111 154 164 169 176 182 185 197 224 313 315 355 357 476 481 518 532 749 768 793 795", "poses_and_their_eV_above_it_on_the_structures_mesh": [["Rh to 4 Rh; P to 2 Rh (×2)", 0.0], ["Rh to 4 Rh; P to 2 Rh", 0.06], ["Rh to 4 Rh", 0.17]], "structure_Å": "Rh1 0.00 0.00 1.74; F2 -1.16 -1.48 3.12; P3 -1.40 -2.74 2.00; F4 -0.28 -3.58 2.77; F5 -2.69 -3.23 2.79; F6 0.28 3.58 2.77; P7 1.40 2.74 2.00; F8 2.69 3.23 2.79; F9 1.16 1.48 3.12; Rh(s) 1.40 1.41 0.16; Rh(s) 1.37 -1.33 0.04; Rh(s) -1.37 1.33 0.04; Rh(s) -1.40 -1.41 0.16; Rh(s) -1.37 -4.05 0.02; Rh(s) 1.37 4.05 0.02"}, "notes_on_the_results": {"doubts": ["It has a ligand that touches its Rh only by another atom than the usual P, which is 3.09 Å away.", "It has a ligand that touches its Rh only by another atom than the usual P, which is 3.09 Å away."]}, "run_times": ["a search for a fragment's poses with the learned potential PET-MAD (89 atoms): 764 s on 16 vCPUs (AMD EPYC).", "relaxations with a learned potential, and not DFT (89 atoms): 26 s on one shared H100.", "rev-vdW-DF2 relaxation of a slab, 6 runs (80 to 89 atoms): 67 to 395 s each on 16 vCPUs (AMD EPYC, Intel Xeon).", "rev-vdW-DF2 single point on a slab, with a search for lower electronic states, 4 runs (80 to 89 atoms): 36 to 695 s each on 16 vCPUs (AMD EPYC, Intel Xeon).", "r²SCAN+rVV10 single point on a slab, with a search for lower electronic states, 2 runs (80 to 89 atoms): 157 to 356 s each on 16 vCPUs (AMD EPYC, Intel Xeon).", "optB88-vdW single point on a slab, with a search for lower electronic states, 2 runs (80 to 89 atoms): 129 to 191 s each on 16 vCPUs (Intel Xeon).", "RPBE single point on a slab, with a search for lower electronic states, 2 runs (80 to 89 atoms): 120 to 153 s each on 16 vCPUs (Intel Xeon).", "rev-vdW-DF2 force constants of an adsorbate by finite differences in the DFT code, 2 runs (89 atoms): 539 to 1,775 s each on 16 vCPUs (AMD EPYC, Intel Xeon)."]}